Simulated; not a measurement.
{"formula": "AlN", "space_group": "P6_3mc", "property": "relaxed structure and ground state", "method": {"name": "LDA", "program": "dft", "in_general": "The crystal is relaxed with density functional theory in a plane-wave PAW code, using LDA, the local density approximation, with spin. DFT starts from a learned potential's guess (PET-MAD or PET-OMat) where that lies near the starting structure, and from the starting structure too where the guess goes far. A few collinear magnetic orders are tried wherever a moment survives, and the relaxation keeps the starting symmetry unless such an order lowers it. All this is at 0 K, for perfectly ordered crystals, without zero-point energy, spin–orbit coupling, a Hubbard U or long-range dispersion forces.", "caveats": ["Its PAW files were made for PBE, and in tests two programs' LDA formation energies typically differed by 0.01 eV per atom, and by 0.02 in oxides."]}, "values": {"volume_Å3_per_atom": 10.21, "density_g_per_cm3": 3.33, "formation_energy_eV_per_atom": -1.702, "band_gap_eV": 4.42, "least_direct_gap_eV": 4.42, "magnetic_order": "none"}, "structure": {"cell": {"a": 3.089, "c": 4.943}, "sites": [["Al", "2b", "1/3", "2/3", 0], ["N", "2b", "1/3", "2/3", 0.382]], "relaxed_in": "LDA", "starting_structure": "a measured one from the Crystallography Open Database", "before_relaxation": {"space_group": "P6_3mc", "cell": {"a": 3.111, "c": 4.978}, "sites": [["Al", "2b", "1/3", "2/3", 0], ["N", "2b", "1/3", "2/3", 0.385]]}}, "measured": ["Measured at an unlisted temperature: a = 3.111 Å and c = 4.978 Å (Wyckoff, Crystal Structures, volume 1, 1963; COD 9008860). The relaxed volume is 2.1% smaller. In the measured cell, the relaxed fractional coordinates put every atom within 0.01 Å of its measured place."], "notes_on_the_results": {"notes": ["Relaxed AlN: space group P6_3mc, 4 atoms in the primitive cell, 10.21 Å³ per atom, 3.33 g/cm³", "Neighbours: Al has 4 N (3 at 1.88 and 1 at 1.89 Å) [AlN₄ tetrahedron]. N has 4 Al (3 at 1.88 and 1 at 1.89 Å). The shortest Al–Al distance is 3.05 Å.", "Formation energy: −1.702 eV per atom, from fcc Al (space group Fm-3m) and N₂ molecules.", "Magnetism: no moments survive from a start with parallel spins.", "Band gap (LDA): 4.42 eV, direct, at Γ."]}, "run_times": {"this_calculation": ["LDA single point, 2 runs (4 atoms): 2 s (1,152 k-points) and 5 s (320 k-points, spin-polarised) on 4 vCPUs (Intel Xeon).", "LDA relaxation (4 atoms, 320 k-points, 6 steps): 10 s on 4 vCPUs (Intel Xeon).", "LDA single point with band energies, 2 runs (4 atoms, 320 k-points): 1 s (bands at 3 k-points) and 2 s (bands at 129 k-points) on 4 vCPUs (Intel Xeon).", "Together these used 80 vCPU-seconds."]}}